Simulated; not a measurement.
{"formula": "Cr2TiO5", "space_group": "Cmcm", "property": "lattice thermal conductivity", "of": {"temperature_K": 600}, "method": {"name": "the phonons' Boltzmann equation with three-phonon, four-phonon and isotope scattering but none by spins, and wave-like tunnelling between branches, on forces from r²SCAN+U", "program": "The DFT code, phono3py 4.13 and FourPhonon 1.3, with our own scripts for the force constants", "known_error": "In our test of r²SCAN near 300 K on 44 crystals that are bonded in three dimensions, it lay typically 13% above single crystals' measured values and 50% above polycrystals', and one in ten was off by a factor of 2. None of those was a metal or a magnet, or held hydrogen."}, "notes": ["The conductivity is a mean over directions, for the perfect lattice as it is at 0 K, whether or not that survives to this temperature.", "The force constants were fitted to the forces in 86 randomly displaced supercells, with Born charges found by perturbation theory with PBEsol+U, on the crystal as relaxed in that, with a U of 2.8 eV on Cr.", "The forces are those of the ferromagnetic state that was calculated, at 0 K. Heat that the spins carry is left out, and so is their scattering of phonons. That scattering would lower the lattice's part, above all where the spins are disordered. In our test at 300 K, MnF₂, MnO and MnTe, and NiO and Fe₂O₃ with a U, came out at 0.7 to 1.4 times their measured conductivities, but Cr₂O₃ at 3.4 times.", "The strongest bonds set the cubic forces' share, which says little of a loosely held atom.", "The carriers' medians are weighted by the heat that each mode carries, and that of the free path needn't be the product of the other two. These medians follow whichever modes still carry the heat, so more scattering can raise them.", "Branches are counted from the lowest at each wavevector.", "The phonons' mesh has 550 wavevectors, and a listed mode's share of the heat is that of all its equivalent wavevectors together. The modes nearest Γ also stand for the longer waves that the mesh misses, so their shares, and those of the lowest frequencies, depend on the mesh.", "Tunnelling between branches is in the conductivity, and is left out of the shares of the heat and of the medians.", "The crystal is taken as perfectly ordered, and any mixing of its elements on one kind of site, as in a solid solution, would usually lower the conductivity, and greatly if their masses differ widely.", "An element's sites are numbered in the order in which the structure lists them.", "The heat capacity and the diffusivity too are the vibrations' alone.", "Wavevectors q are in the reciprocal axes of the conventional cell.", "The remaining notes are on the crystal's structure and ground state.", "In our tests on oxides, the gap in r²SCAN with a U missed measured ones by 0.5 eV on average, and was about as often too wide as too narrow.", "r²SCAN+U can choose the wrong magnetic order, or give one to a crystal that really has none."], "structure": {"cell": {"a": 3.831, "b": 9.549, "c": 9.668}, "sites": [["Cr", "8f", 0, 0.1431, 0.0583], ["Ti", "4c", 0, 0.8094, 0.25], ["O", "4c", 0, 0.2436, 0.25], ["O", "8f", 0, 0.0501, 0.6199], ["O", "8f", 0, 0.314, 0.5685]], "relaxed_in": "r²SCAN+U (U = 1 eV on Cr and 1.4 eV on Ti)", "starting_structure": "a calculated one from the Open Quantum Materials Database"}, "values": {"conductivity_W_per_m_K": 13, "conductivity_by_axis_W_per_m_K": {"a": 14, "b": 13, "c": 14}, "isotopically_pure_conductivity_W_per_m_K": 13, "conductivity_in_100_nm_grains_W_per_m_K": 8.2, "conductivity_by_axis_within_one_100_nm_grain_W_per_m_K": {"a": 8.4, "b": 7.5, "c": 8.7}, "frequency_below_which_heat_is_carried_in_100_nm_grains_cm-1": {"50%": 129, "90%": 333}, "percent_of_heat_by_the_lowest_three_branches_in_100_nm_grains": 59, "lattice_thermal_diffusivity_mm2_per_s": 3.9, "isochoric_heat_capacity_MJ_per_m3_K": 3.41, "heat_carriers": {"median_free_path_nm": 45, "median_speed_km_per_s": 4.2, "median_lifetime_ps": 8.4, "percent_of_heat_capacity_that_carries_half_the_heat": 0.61}, "frequency_below_which_heat_is_carried_cm-1": {"50%": 91, "90%": 285}, "percent_of_heat_by_frequency_cm-1": {"0 to 50": 25, "50 to 100": 30, "100 to 150": 21, "150 to 200": 8, "200 to 250": 4, "250 to 300": 3, "300 to 350": 4, "350 to 400": 2, "over 400": 4}, "percent_of_heat_by_branch": {"1": 39, "2": 20, "3": 15, "4": 4, "5": 4, "6": 2, "7 to 48": 16}, "modes_that_carry_the_most_heat": [{"branch": 2, "at": "q = (1/11, 0, 0)", "equivalent_wavevectors": 2, "frequency_cm-1": 37, "speed_km_per_s": 4.7, "lifetime_ps": 160, "percent_of_heat": 4.7}, {"branch": 1, "at": "q = (0, 0, 1/5)", "equivalent_wavevectors": 2, "frequency_cm-1": 33, "speed_km_per_s": 4.7, "lifetime_ps": 160, "percent_of_heat": 4.2}, {"branch": 1, "at": "q = (0, 1/5, 0)", "equivalent_wavevectors": 2, "frequency_cm-1": 23, "speed_km_per_s": 3.2, "lifetime_ps": 340, "percent_of_heat": 4.1}, {"branch": 1, "at": "q = (0, 1/5, 1/5)", "equivalent_wavevectors": 4, "frequency_cm-1": 40, "speed_km_per_s": 4.2, "lifetime_ps": 110, "percent_of_heat": 4.0}, {"branch": 1, "at": "q = (1/11, 0, 0)", "equivalent_wavevectors": 2, "frequency_cm-1": 25, "speed_km_per_s": 3.4, "lifetime_ps": 190, "percent_of_heat": 3.0}, {"branch": 3, "at": "q = (0, 1/5, 0)", "equivalent_wavevectors": 2, "frequency_cm-1": 57, "speed_km_per_s": 8.1, "lifetime_ps": 35, "percent_of_heat": 2.6}, {"branch": 1, "at": "q = (1/11, 1/5, 1/5)", "equivalent_wavevectors": 8, "frequency_cm-1": 57, "speed_km_per_s": 4.6, "lifetime_ps": 29, "percent_of_heat": 2.3}, {"branch": 2, "at": "q = (0, 1/5, 1/5)", "equivalent_wavevectors": 4, "frequency_cm-1": 49, "speed_km_per_s": 4.9, "lifetime_ps": 34, "percent_of_heat": 1.6}], "heat_capacity_weighted_anharmonic_linewidth_percent_of_frequency": 2.2, "cubic_forces_at_classical_thermal_displacements_percent_of_harmonic": 19, "four_phonon_percent_of_heat_carrying_phonons_scattering": 7, "tunnelling_percent_of_conductivity": 6}, "ground_state": {"method": "r²SCAN+U", "program": "dft", "energy_above_hull_meV_per_atom": 43, "magnetic_order": "ferromagnetic"}, "notes_on_the_results": {"notes": ["The conductivity would be 7% higher without four-phonon scattering, and unchanged in the relaxation-time approximation.", "Our own correction for the longest sound waves, which phono3py's mesh samples poorly, gives 14% of the conductivity.", "The grains' walls are taken to scatter every phonon. The conductivity in grains includes 0.75 W/(m K) of tunnelling, which was calculated again with the walls' scattering added to the modes' widths. The values by axis within one grain include tunnelling.", "Tunnelling isn't calculated again for the mean values without four-phonon scattering and with one isotope of each element, but is held at 0.75 W/(m K).", "By the fitted force constants, the lowest optical mode at Γ is 143 cm⁻¹, moving the atoms mostly along a, with 61% of its kinetic energy on Cr and 39% on O (27% on O2 and 12% on O3); and the lowest mode of the waves that double the cell, at q = (0, 0, 1/2), is 80 cm⁻¹, moving the atoms mostly along a, with 43% of its kinetic energy on Cr, 33% on O (16% on O2 and 12% on O3) and 23% on Ti. A mode can be low because its atoms are heavy, so these shares needn't show which atom is held most loosely.", "A separate calculation of its harmonic spectrum, by frozen waves, found no imaginary mode at its own wavevectors.", "The remaining notes are on the crystal's structure and ground state.", "The gap depends on the magnetic order: on the k-points of the final runs in r²SCAN+U, an order with opposed spins at +3.7 meV per Cr has a gap about 0.3 eV wider than the given order's."]}, "run_times": {"this_property": ["Drawing of randomly displaced supercells: 2 s on 4 vCPUs (AMD EPYC).", "r²SCAN+U single point, 90 runs (spin-polarised): from 18 s (48 atoms, 16 k-points) to 1.7 min (80 atoms, 30 k-points) on 16 vCPUs (AMD EPYC), summing to 52 min.", "PBEsol+U single point, 2 runs (16 atoms, spin-polarised): 11 s (48 k-points) and 28 s (240 k-points) on 4 vCPUs (AMD EPYC).", "PBEsol+U relaxation (16 atoms, 48 k-points, spin-polarised, 5 steps): 18 s on 4 vCPUs (AMD EPYC).", "PBEsol+U single point with band energies (16 atoms, 240 k-points, bands at 84 k-points, spin-polarised): 19 s on 16 vCPUs (AMD EPYC).", "PBEsol+U single point with band energies (16 atoms, 240 k-points, bands at 4 k-points, spin-polarised): 29 s on 4 vCPUs (AMD EPYC).", "PBEsol+U DFPT permittivity and Born charges with their ground state (16 atoms, 128 k-points, further k-points of its own for the field's response, spin-polarised): 60 s on 16 vCPUs (AMD EPYC).", "phono3py and FourPhonon, phonon Boltzmann transport with three-phonon scattering and randomly sampled four-phonon processes, after a fit of force constants to given forces (16 atoms, 550 three-phonon q-points): 3.6 min on 16 vCPUs (Intel Xeon).", "Together these used 15 vCPU-hours."]}}